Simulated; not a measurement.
{"formula": "FeGeO3", "space_group": "C2/c", "property": "band gap", "method": {"name": "HSE06, without phonons or spin–orbit coupling", "program": "dft", "known_error": "In our tests on 44 magnetic insulators of 3d metals, HSE06 missed the measured gap, mostly an edge of absorption, by 0.7 eV on average, and was usually too wide."}, "notes": ["Whether the gap is direct is judged in the zone of the magnetic cell, which is twice as large as the crystal's primitive cell and folds its bands.", "The remaining notes are on the crystal's structure and ground state.", "r²SCAN+U can choose the wrong magnetic order, or give one to a crystal that really has none."], "structure": {"cell": {"a": 9.822, "b": 9.163, "c": 5.212, "beta": 101.8}, "sites": [["Fe", "4e", 0, 0.0915, 0.25], ["Fe", "4e", 0, 0.7296, 0.25], ["Ge", "8f", 0.1993, 0.4078, 0.2834], ["O", "8f", 0.1159, 0.2596, 0.1186], ["O", "8f", 0.1195, 0.09, 0.6415], ["O", "8f", 0.1412, 0.4346, 0.5851]], "relaxed_in": "r²SCAN+U (U = 2.5 eV on Fe)", "starting_structure": "a measured one from the Crystallography Open Database"}, "values": {"band_gap_eV": 1.73, "gap_type": "direct", "least_direct_gap_eV": 1.73, "sizes_of_the_largest_moments_within_atomic_spheres_μB": {"Fe": 3.5}}, "ground_state": {"method": "r²SCAN+U", "program": "dft", "energy_above_hull_meV_per_atom": 8, "band_gap_eV": 1.22, "magnetic_order": "antiferromagnetic"}, "run_times": {"this_property": ["HSE06 single point with band energies (40 atoms, 16 k-points, bands at 1 k-point, spin-polarised): 6.9 min on 32 vCPUs (AMD EPYC)."]}}